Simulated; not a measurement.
{"formula": "KMnAs2O7", "space_group": "P-1", "property": "effective masses", "method": {"name": "r²SCAN+U without spin–orbit coupling or phonons, as the bare bands' conductivity masses, averaged over each edge's carriers at 300 K", "program": "The DFT code and BoltzTraP2 26.3.1"}, "notes": ["A carrier's mass is the harmonic mean over directions.", "The distance to the next band is the least at one k-point, among the states within 0.1 eV of the edge.", "The moments are held in their order, which a real crystal may have lost at 300 K. Another order, even of nearly the same energy, can halve or double a heavy mass.", "Values are capped at 50 mₑ. A heavier mass is only rough, and the interpolation's noise can make it far too light.", "These masses can depend strongly on the U, and with the same U two codes differed by a quarter in one of our tests. Real carriers in such a crystal may hop as small polarons, which are left out.", "Coordinates of k are in the reciprocal axes of the conventional cell.", "The remaining notes are on the crystal's structure and ground state.", "In our tests on oxides, the gap in r²SCAN with a U missed measured ones by 0.5 eV on average, and was about as often too wide as too narrow.", "r²SCAN+U can choose the wrong magnetic order, or give one to a crystal that really has none."], "caution": "Some of these results are doubtful; see the notes after them.", "values": {"electron_mass_mₑ": 1.6, "electron_masses_by_direction_mₑ": {"at 17° from [1−10]": 0.79, "at 18° from [110]": 1.7, "normal to the ab plane": "over 50"}, "electron_density_of_states_mass_mₑ": 3.2, "effective_density_of_conduction_states_at_300_K_per_cm3": 1.4e+20, "conduction_bottom_at": "zone-boundary point k = (0, 0, 0.5)", "distance_to_the_next_conduction_band_of_its_spin_eV": 1.84, "hole_mass_mₑ": 7.3, "hole_masses_by_direction_mₑ": {"at 6° from [1−10]": 4.1, "at 5° from [110]": 6.1, "normal to the ab plane": "over 50"}, "hole_density_of_states_mass_mₑ": 8.2, "effective_density_of_valence_states_at_300_K_per_cm3": 5.9e+20, "valence_top_at": "zone-boundary point k = (−0.5, 0.5, 0.5)", "distance_to_the_next_valence_band_of_its_spin_eV": 0.84}, "structure": {"cell": {"a": 6.228, "b": 6.315, "c": 8.572, "alpha": 96.5, "beta": 102.39, "gamma": 103.5}, "sites": [["K", "1a", 0, 0, 0], ["K", "1b", 0, 0, 0.5], ["Mn", "2i", 0.3819, 0.693, 0.2251], ["As", "2i", 0.166, 0.4714, 0.8051], ["As", "2i", 0.4819, 0.2441, 0.3333], ["O", "2i", 0.0972, 0.6952, 0.2811], ["O", "2i", 0.2024, 0.6533, 0.9679], ["O", "2i", 0.2296, 0.6193, 0.6483], ["O", "2i", 0.3208, 0.3799, 0.2192], ["O", "2i", 0.3229, 0.2859, 0.8189], ["O", "2i", 0.429, 1.0016, 0.2116], ["O", "2i", 0.4355, 0.2332, 0.5149]], "relaxed_in": "r²SCAN+U (U = 1.7 eV on Mn)", "starting_structure": "a guess, made by putting other elements into another crystal's structure, and relaxing or resizing it with learned potentials"}, "ground_state": {"method": "r²SCAN+U", "program": "dft", "energy_above_hull_meV_per_atom": 0, "magnetic_order": "antiferromagnetic"}, "notes_on_the_results": {"notes": ["Electrons, whose edge lies at the zone-boundary point k = (0, 0, 0.5): 0.79 mₑ at 17° from [1−10], 1.69 at 18° from [110] and 20000 normal to the ab plane, with a harmonic mean of 1.61. Their density-of-states mass, with all bands and valleys, is 3.21 mₑ. At the edge's own wavevector, the next band of its spin lies 2.39 eV higher. Among the states within 0.1 eV of the edge, that vertical distance falls to about 1.84 eV.", "Holes, whose edge lies at the zone-boundary point k = (−0.5, 0.5, 0.5): 4.12 mₑ at 6° from [1−10], 6.14 at 5° from [110] and 330 normal to the ab plane, with a harmonic mean of 7.34. Their density-of-states mass, with all bands and valleys, is 8.20 mₑ. At the edge's own wavevector, the next band of its spin lies 1.02 eV lower. Among the states within 0.1 eV of the edge, that vertical distance falls to about 0.84 eV.", "HSE06 puts the valence top at zone-boundary point k = (0.5, −0.5, 0), so the holes' masses may differ from these.", "The gap of these bands, 1.56 eV, is well under HSE06's, 3.10, but HSE06 can overstate the gaps of such compounds, so either may be the nearer."], "on_the_method": {"known_error": "We have no test on magnets or on bands as narrow as its holes', whose masses depend strongly on the functional and the U, and whose real carriers often hop as small polarons."}}, "run_times": {"this_property": ["r²SCAN+U single point with band energies, 6 runs (22 atoms, 120 k-points, spin-polarised): from 48 s (bands at 1 k-point) to 4.5 min (bands at 320 k-points) on 16 vCPUs (Intel Xeon), summing to 15 min.", "BoltzTraP2, band interpolation and Boltzmann transport (22 atoms, 4 bands, 625 irreducible k-points): 8 s on 4 vCPUs (Intel Xeon).", "Together these used 4.1 vCPU-hours."]}}